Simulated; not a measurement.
{"formula": "DyNi4Au", "space_group": "F-43m", "property": "electric field gradients and quadrupole couplings", "method": {"name": "r²SCAN", "program": "our DFT code", "known_error": "In our tests on 74 crystals, none a known magnet or with a U, 83 quadrupole couplings lay typically 10% from the measured ones, but small ones can be far off, and in four salts with nearly degenerate d orbitals Fe's Mössbauer splittings were mostly 1.6 to 3 times too large."}, "notes": ["The gradients are for atoms at rest. Vzz is the tensor's principal value of largest size. A coupling is the size of eQVzz/h, for the isotope's tabulated quadrupole moment Q (Stone, IAEA, INDC(NDS)-0833, 2021).", "Spin–orbit coupling is left out, which can move the gradients at and beside Au. In our tests it moved some heavy elements' by next to nothing, and Bi's in Bi₂Se₃ by over half.", "The gradient at Ni is less sure than the known error says. In our repeats of gradients over 0.3 × 10²¹ V/m² that passed our other checks, our DFT code's and VASP's sizes differed by over a quarter at 17 of 48 sites of Ni and 12 of 44 of Ir, against 4% of all others.", "The gradients are those of the magnetic state, whose order, uneven filling of the orbitals or slight distortion can give a site a gradient or an asymmetry that the structure's symmetry forbids. Where it makes a site's atoms differ, the largest is given. An NQR line leaves out the hyperfine field of that order, which would split it.", "In our tests on five metals of lanthanides with 4f in the core, each relaxed in both codes, our DFT code's and VASP's gradients at atoms other than the lanthanide and Pt differed by up to a quarter, and small ones and their asymmetries by more.", "Any hyperfine field from the 4f moments of Dy is left out.", "The remaining notes are on the crystal's structure and ground state.", "Dy is calculated as trivalent, with its 4f electrons held in the core, so their moment and levels are left out. Its PAW file is pslibrary's, regenerated with an added f projector that was set by agreement with VASP.", "The ground state's values with spin–orbit coupling are our DFT code's without it, plus the changes that VASP finds in r²SCAN, since our DFT code can't add it with our PAW files that hold 4f electrons in the core."], "caution": "Some of these results are doubtful; see the notes after them.", "values": {"sites": {"Dy": {"Vzz_1e21_V_per_m2": 0.0}, "Ni": {"Vzz_1e21_V_per_m2": 0.24, "asymmetry": 0.0, "Vzz_axis": "along ⟨111⟩", "isotope": "61Ni", "quadrupole_coupling_size_MHz": 0.942, "highest_NQR_line_MHz": 0.471}, "Au": {"Vzz_1e21_V_per_m2": 0.0}}}, "structure": {"cell": {"a": 6.908}, "sites": [["Dy", "4a", 0, 0, 0], ["Ni", "16e", 0.6241, 0.6241, 0.6241], ["Au", "4c", 0.25, 0.25, 0.25]], "relaxed_in": "r²SCAN", "starting_structure": "a calculated one from the Materials Project"}, "ground_state": {"method": "r²SCAN", "program": "our DFT code", "energy_above_hull_meV_per_atom": 22, "magnetic_order_without_4f_moments": "ferromagnetic"}, "notes_on_the_results": {"notes": ["At Ni, a coarser mesh of k-points changes the gradient by 6%.", "Among the atoms of Ni, Vzz lies along 4 different directions.", "By Löwdin's projections, Ni's d orbitals hold 8.87 electrons, and dxy + dx²−y² − (dxz + dyz)/2 − dz² is +0.17, with z along the axis of Vzz. These counts move charge from anions to cations, so they compare only between sites with like neighbours, and to about 0.03 electron. A positive imbalance makes Vzz more positive, but uneven p orbitals, which aren't counted, often outweigh it.", "The remaining notes are on the crystal's structure and ground state.", "DFT often gives a metal weak moments, outside its 4f shells, that the real one lacks, so this one's may not be real."]}, "run_times": {"this_property": ["Our DFT code, r²SCAN single point with electric field gradients (6 atoms, 17×17×17 k-mesh, spin-polarised): 27 s on 16 vCPUs (AMD EPYC).", "Our DFT code, r²SCAN single point with electric field gradients (6 atoms, 13×13×13 k-mesh, spin-polarised): 46 s on 4 vCPUs (AMD EPYC).", "Our DFT code, r²SCAN single point (6 atoms, 10×10×10 k-mesh, spin-polarised): 35 s on 4 vCPUs (AMD EPYC).", "Together these used 13 vCPU-minutes."]}}